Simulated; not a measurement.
{"series": "Knocking Mg, kicked with one shared ligand, off bare MgO(100), along the normal, after a modification (O replaced by 2 F)", "what_changes": "the coverage, and with it the site", "about": "These values are gathered from the members' own records, and the series may have further members that aren't given here. A pair of members is compared in the methods that have both. The methods disagree on it if two put it in opposite orders, each by more than any stated margin, and it's otherwise too close to tell if one is within that margin. Signs are counted likewise. A percentage is null where the mean size is within the margin. Agreement between methods doesn't show that they're right.", "quantities": [{"quantity": "the least kick that takes it off, in eV", "methods_and_checks": ["Molecular dynamics in r²SCAN in VASP, on few k-points, with each threshold found to within 3%. Where surfaces are compared, each has one site, chosen for its few bonds to the host, and beside a foreign atom if any is. It needn't be the easiest site. A group's atoms all get the same velocity, and the threshold for a recoil of just one of them could be quite different. A sample was searched again in other functionals. Three thresholds in r²SCAN were checked against electron-beam damage. A threshold's largest part is the energy to free an atom, which was checked by 24 elements' cohesive energies, without zero-point or spin–orbit terms. In r²SCAN those are a mean of 0.36 eV (6%) off, and the differences between elements 0.51 eV (25%), of which 94% have the right sign. The three thresholds meet the marks that were set beforehand, and those differences miss theirs, of 20%. Neither check has a surface of this sort, so it's unchecked."], "members": [{"member": "1 in the cell, or 0.7 per nm²: MgF from atom 68, with 6 bonds to F, Mg and O", "r²SCAN": 11.4}, {"member": "4 in the cell, or 2.8 per nm²: MgF from atom 71, with 4 bonds to F and Mg", "note": "Its own record lists doubts.", "r²SCAN": 15.3}, {"member": "8 in the cell, or 5.7 per nm²: MgF from atom 42, with 6 bonds to F, Mg and O", "r²SCAN": 16.4}, {"member": "12 in the cell, or 8.5 per nm²: MgF from atom 41, with 5 bonds to F, Mg and O", "note": "MgF₂ leaves. After a weaker kick it comes back while moving fast sideways, and might then bounce off.", "r²SCAN": 9.38}, {"member": "16 in the cell, or 11.4 per nm²: MgF from atom 39, with 5 bonds to F and Mg", "r²SCAN": 13.3}]}, {"quantity": "the frozen removal energy, in eV", "methods_and_checks": ["In VASP, on few k-points. The energy to take the kicked atoms far away with every atom frozen, theirs and the slab's, as single points on the r²SCAN structure. The slab and the free atoms are each neutral, and each the lowest that a few starting spins led to. The other methods start from r²SCAN's electronic states, and only rVV10 has long-range dispersion. Nothing relaxes, so it's more than a desorption energy. It can't be measured."], "members": [{"member": "1 in the cell, or 0.7 per nm²: MgF from atom 68, with 6 bonds to F, Mg and O", "r²SCAN": 9.16, "r²SCAN+rVV10": 9.34, "PBEsol": 8.71, "RPBE": 7.66, "HSE06": 9.23}, {"member": "4 in the cell, or 2.8 per nm²: MgF from atom 71, with 4 bonds to F and Mg", "note": "Its own record lists doubts.", "r²SCAN": 10.97, "r²SCAN+rVV10": 11.14, "PBEsol": 10.33, "RPBE": 9.32, "HSE06": 11.11}, {"member": "8 in the cell, or 5.7 per nm²: MgF from atom 42, with 6 bonds to F, Mg and O", "r²SCAN": 10.09, "r²SCAN+rVV10": 10.27, "PBEsol": 9.5, "RPBE": 8.3, "HSE06": 10.1}, {"member": "12 in the cell, or 8.5 per nm²: MgF from atom 41, with 5 bonds to F, Mg and O", "r²SCAN": 10.1, "r²SCAN+rVV10": 10.27, "PBEsol": 9.58, "RPBE": 8.58, "HSE06": 10.08}, {"member": "16 in the cell, or 11.4 per nm²: MgF from atom 39, with 5 bonds to F and Mg", "r²SCAN": 10.69, "r²SCAN+rVV10": 10.87, "PBEsol": 10.0, "RPBE": 8.98, "HSE06": 11.09}], "agreement": {"margin": 0.1, "all methods": {"on_each_member's_sign": {"agree": 5, "disagree": 0}, "on_each_pair's_order": {"agree": 8, "disagree": 0, "too_close_to_tell": 2}}, "r²SCAN+rVV10 against r²SCAN": {"on_each_member's_sign": {"agree": 5, "disagree": 0}, "on_each_pair's_order": {"agree": 9, "disagree": 0, "too_close_to_tell": 1}, "mean_difference": 0.176, "mean_absolute_difference_as_percent_of_the_mean_size": 1.7, "mean_absolute_difference_in_changes_between_members_as_percent_of_their_mean_size": 0.7}, "PBEsol against r²SCAN": {"on_each_member's_sign": {"agree": 5, "disagree": 0}, "on_each_pair's_order": {"agree": 9, "disagree": 0, "too_close_to_tell": 1}, "mean_difference": -0.578, "mean_absolute_difference_as_percent_of_the_mean_size": 5.7, "mean_absolute_difference_in_changes_between_members_as_percent_of_their_mean_size": 14.2}, "RPBE against r²SCAN": {"on_each_member's_sign": {"agree": 5, "disagree": 0}, "on_each_pair's_order": {"agree": 9, "disagree": 0, "too_close_to_tell": 1}, "mean_difference": -1.63, "mean_absolute_difference_as_percent_of_the_mean_size": 16.0, "mean_absolute_difference_in_changes_between_members_as_percent_of_their_mean_size": 18.2}, "HSE06 against r²SCAN": {"on_each_member's_sign": {"agree": 5, "disagree": 0}, "on_each_pair's_order": {"agree": 8, "disagree": 0, "too_close_to_tell": 2}, "mean_difference": 0.12, "mean_absolute_difference_as_percent_of_the_mean_size": 1.3, "mean_absolute_difference_in_changes_between_members_as_percent_of_their_mean_size": 23.0}}}]}